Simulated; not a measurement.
{"formula": "BaPd2AuP", "space_group": "P4/nmm", "property": "Mössbauer parameters", "of": {"nucleus": "197Au"}, "method": {"name": "r²SCAN", "program": "dft", "known_error": "Those of linear gold(I) were 11 to 38% too small, and those of square-planar gold(III) up to 1.9 mm/s off, most of all where the measured one is near zero."}, "notes": ["Spin–orbit coupling is left out, which can move the gradients at and beside Au. In our tests it moved some heavy elements' by next to nothing, and Bi's in Bi₂Se₃ by over half.", "The line was fitted to shifts from −1.47 to +2.45 mm/s, so one outside that range may be further off."], "values": {"sites": {"Au": {"isomer_shift_mm_per_s": null, "quadrupole_splitting_mm_per_s": -3.12, "Vzz_1e21_V_per_m2": -29.4, "asymmetry": 0, "Vzz_axis": "along c (towards a neighbouring P)"}}}, "structure": {"origin_choice": 2, "cell": {"a": 6.217, "c": 5.346}, "sites": [["Ba", "2a", 0.75, 0.25, 0], ["Pd", "4e", 0, 0, 0.5], ["Au", "2c", 0.25, 0.25, 0.1578], ["P", "2c", 0.25, 0.25, 0.6966]], "relaxed_in": "r²SCAN", "starting_structure": "a calculated one, made by putting other elements into a structure from the Materials Project or the Crystallography Open Database and relaxing it with the learned potential PET-OMat"}, "ground_state": {"method": "r²SCAN", "program": "dft", "energy_above_hull_meV_per_atom": 25, "magnetic_order": "none"}, "notes_on_the_results": {"notes": ["The parameters are for atoms at rest. Velocities are for the γ ray of 77.3 keV. The splitting has the sign of eQVzz, for the ground level's tabulated quadrupole moment Q of +547 mb (Stone, IAEA, INDC(NDS)-0833, 2021).", "At Au the isomer shift comes out as +4.53 mm/s.", "By Löwdin's projections in the DFT code, Au's d orbitals hold 9.65 electrons, and dxy + dx²−y² − (dxz + dyz)/2 − dz² is +0.08, with z along the axis of Vzz. These counts move charge from anions to cations, so they compare only between sites with like neighbours, and to about 0.03 electron. A positive imbalance makes Vzz more positive, but uneven p orbitals, which aren't counted, often outweigh it.", "The isomer shift is against a source in Pt, from the density at the nucleus by a straight line that is fitted to the measured shifts of 12 sites. It misses those by nearly a fifth of their range, so the shift isn't given as a value."]}, "run_times": {"this_property": ["r²SCAN single point with electric field gradients (10 atoms, 1,936 k-points): 2.1 min on 4 vCPUs (Intel Xeon).", "r²SCAN single point with electric field gradients on a coarser k-mesh as a check (10 atoms, 896 k-points): 52 s on 4 vCPUs (Intel Xeon).", "r²SCAN single point (10 atoms, 432 k-points): 28 s on 4 vCPUs (AMD EPYC).", "Together these used 14 vCPU-minutes."]}}